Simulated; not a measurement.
{"formula": "Gd3Pt4", "space_group": "R-3", "property": "relaxed structure and formation energy", "method": {"name": "r²SCAN", "program": "our DFT code", "known_error": "On alloys and other crystals with few anions or none in our tests, it missed measured formation enthalpies by 0.05 eV per atom and volumes by 1.5% on average. Its competing phases and elements may have used any of our builds. Put on one zero, their energies agreed within 0.13 meV per atom in nine of ten, but about one magnetic run in fifty ended in another state."}, "notes": ["A learned potential took the relaxation's first steps, and DFT finished it. No distortion of lower symmetry was looked for, except any that an order of spins or orbitals brings, so the crystal may be unstable against one.", "The values with spin–orbit coupling rest on a further run, with no atom moved and the spins started along c. All the others leave it out. In our tests on six compounds, our DFT code and VASP differed by 0.01 eV per atom on average in the coupling's effect on the formation energy.", "The hull is built from a list of measured and predicted phases of these elements, in the same method. Most of those were relaxed by a learned potential and then loosely by DFT, which in a few left the potential's cell as it was.", "In our tests the cohesive energies of 22 transition metals missed by 0.4 eV per atom on average, and a compound carries its elements' errors in proportion.", "The states at the Fermi level are averaged over about 0.1 eV.", "A label such as Pt1 counts that element's sites, in the structure's order.", "The formation energy is relative to ferromagnetic hcp Gd and fcc Pt.", "Our list of phases has no other structure of this formula, so none was compared.", "r²SCAN can choose the wrong magnetic order in a metal."], "caution": "Some of these results are doubtful; see the notes after them.", "values": {"formation_energy_eV_per_atom": -1.231, "energy_above_hull_meV_per_atom": 6, "cohesive_energy_eV_per_atom": 6.2, "band_gap_eV": 0.0, "states_at_fermi_level_per_eV_per_atom": 0.36, "unenhanced_sommerfeld_coefficient_mJ_per_K2_per_mol_of_atoms": 0.84, "density_g_per_cm3": 14.15, "volume_Å3_per_atom": 20.99, "magnetic_order": "ferromagnetic", "kind_of_order_is_decided_in_this_method": false, "net_moment_μB_per_formula_unit": 21.42, "formation_energy_with_spin_orbit_eV_per_atom": -1.181, "band_gap_with_spin_orbit_eV": 0.0, "states_at_fermi_level_with_spin_orbit_per_eV_per_atom": 0.39, "dimensions_of_bonding": 3, "is_polar": false, "nearest_neighbours_Å": {"Gd–Pt": 2.86, "Pt–Pt": 2.86}, "neighbours": {"Gd": "9 Pt at 2.86 to 3.32 Å and 3 Gd (1 at 3.48 and 2 at 3.75 Å)", "Pt1": "2 Pt at 2.86 Å and 6 Gd at 2.90 Å", "Pt2": "2 Pt at 2.86 Å and 6 Gd at 2.96 Å", "Pt3": "7 Gd at 2.86 to 3.32 Å and 3 Pt (1 at 2.89 and 2 at 2.97 Å)"}, "lowest_mixture_of_other_formulas": [{"formula": "Gd3Pt5", "space_group": "P-62m", "share_of_atoms": 0.571, "formation_energy_eV_per_atom": -1.206, "structure_is_by_analogy": true}, {"formula": "GdPt", "space_group": "Pnma", "share_of_atoms": 0.429, "formation_energy_eV_per_atom": -1.279, "structure_is_from": "the Materials Project"}], "energy_above_that_mixture_meV_per_atom": 6}, "structure": {"cell": {"a": 13.338, "c": 5.723}, "sites": [["Gd", "18f", 0.0424, 0.2094, 0.239], ["Pt", "3a", 0, 0, 0], ["Pt", "3b", 0, 0, 0.5], ["Pt", "18f", 0.0548, 0.2747, 0.7212]], "relaxed_in": "r²SCAN", "before_relaxation": {"source": "a calculated one from the Open Quantum Materials Database", "space_group": "R-3", "cell": {"a": 13.299, "c": 5.743}, "sites": [["Gd", "18f", 0.0425, 0.21, 0.2378], ["Pt", "3a", 0, 0, 0], ["Pt", "3b", 0, 0, 0.5], ["Pt", "18f", 0.0543, 0.2732, 0.7198]]}}, "notes_on_the_results": {"notes": ["The relaxed crystal is itself among the listed phases, one built by analogy with a form of Tb₃Pt₄.", "The magnetic order is undecided, since the lowest states are too close to rank with confidence."]}, "run_times": {"relaxation_and_ground_state": ["Our DFT code, r²SCAN single point (14 atoms, 36 k-points, spin-polarised): 23 s on 4 vCPUs (AMD EPYC).", "Our DFT code, r²SCAN single point, 19 runs (spin-polarised): from 11 s (14 atoms, 224 k-points, light settings) to 2.0 min (14 atoms, 320 k-points) on 16 vCPUs (AMD EPYC), summing to 14 min.", "Our DFT code, r²SCAN relaxation (14 atoms, 135 k-points, spin-polarised, 5 steps): 27 s on 16 vCPUs (AMD EPYC).", "Our DFT code, r²SCAN single point with band energies (14 atoms, 320 k-points, bands at 154 k-points, spin-polarised): 71 s on 16 vCPUs (AMD EPYC).", "Our DFT code, r²SCAN single point with density of states (14 atoms, 80 k-points, 640-point k-mesh for the density of states, spin-polarised): 32 s on 16 vCPUs (AMD EPYC).", "Our DFT code, r²SCAN+SOC single point with density of states (14 atoms, 80 k-points, 640-point k-mesh for the density of states): 88 s on 16 vCPUs (AMD EPYC).", "Together these used 4.8 vCPU-hours."]}}